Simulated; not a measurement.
{"material": "monolayer PdSe₂ on As(0001)", "family": "contacts to monolayer semiconductors", "design": {"channel": "PdSe2", "contact": "As", "face": null}, "system": "monolayer PdSe₂ on As(0001)", "channel": "PdSe₂", "contact": "As", "contact_structure": "arsenic type", "contact_face": "(0001)", "method": "One unstrained sheet on a slab of the contact, relaxed in r²SCAN+rVV10 by our DFT code, with 0.1 eV of Gaussian smearing, from a structure that the learned potential PET-MAD had chosen and relaxed. The free sheet's HSE06 band edges, with spin–orbit shifts from r²SCAN in VASP, are placed by the electrostatic potential at the sheet's innermost atoms. The values are the cells' weighted mean.", "check_against_measurements": {"summary": "Against published spectra of 18 monolayers on clean conductors (such as those of Bruix et al.), hole barriers were 0.20 eV off (root mean square, and 0.64 at worst), and the change from one channel to another 0.13 eV off, while three monolayer transistors' electron barriers (Xing et al. and Liu et al.) were 0.16 to 0.63 eV under the calculated ones. The change from one contact to another is much less sure: in those spectra it was 0.23 eV off, no better than predicting no change (0.20), and in devices, mostly of thicker flakes that were calculated as one sheet, it was 0.34 eV off against 0.42, a gain that rests on one laboratory's series, with only 5 of 14 large calculated changes measured at half their size or more. One more measured contact gave no result, as its relaxation didn't settle. A later comparison, with one spectrum each of MoSSe, WSSe, PtTe₂, phosphorene, arsenene and PbI₂ (such as that of Sakano et al.), was worse: their hole barriers were 0.38 eV off (0.73 for phosphorene), and a change of channel 0.41 eV, against 0.73 for predicting none. Beyond those, only the dichalcogenides of Mo and W, PtSe₂, InSe and GaSe were compared. The other properties, the metallic compounds and most of the other contacts weren't.", "properties": {"electron barrier": {"bar": "missed, with an error of 0.23 eV in a change of contact in spectra, against 0.20 for predicting no change, though it met the bar in devices and, over all the spectra, for a change of channel", "least_change_taken_as_resolved": "0.45 eV"}, "hole barrier": {"bar": "missed, with an error of 0.23 eV in a change of contact in spectra, against 0.20 for predicting no change, though it met the bar in devices and, over all the spectra, for a change of channel", "least_change_taken_as_resolved": "0.45 eV"}}, "failed": {"a barrier's change between two contacts, against spectra": "an error in a change of 0.23 eV, against a bar of 0.40 and 0.20 for predicting no change, though it beat that against devices"}}, "limits": "This is an ideal, clean and static contact to an undoped sheet, unlike a metal that is evaporated straight onto one. The free sheet's edges are moved rigidly, which leaves out the contact's screening of the gap and the mixing of their states. Barriers read from transistors can be far lower. Only pure Fe, Co and Ni have spin, and no charge density wave is looked for, though a contact's free top layer can relax into one. The sheet can shift one thin slab's work function by up to about 0.3 eV.", "definitions": "The electron barrier is the sheet's conduction edge less the Fermi level, and the hole barrier the Fermi level less its valence edge. The spacing is between the two facing planes of atoms. The work of separation parts the two without letting either relax.", "free_sheet": {"structure": "pentagonal", "lattice_A": [5.642, 5.847], "ionisation_energy_eV": 5.971, "electron_affinity_eV": 3.726}, "values": {"electron_barrier_eV": 0.852, "hole_barrier_eV": 1.393, "work_function_of_slab_underside_eV": 4.552, "vacuum_level_change_on_adding_sheet_eV": 0.075, "rigid_work_of_separation_J_per_m2": 0.304, "spacing_between_outer_planes_A": 3.007}, "cells": [{"contact_thickness": "6 planes", "contact_strains": [0.0357, -0.0241], "area_A2": 197.9, "weight": 0.5, "values": {"electron_barrier_eV": 0.845, "hole_barrier_eV": 1.4, "work_function_of_slab_underside_eV": 4.549, "vacuum_level_change_on_adding_sheet_eV": 0.071, "rigid_work_of_separation_J_per_m2": 0.303, "spacing_between_outer_planes_A": 3.007}, "largest_force_eV_per_A": 0.007, "structure_from_learned_potential": {"cell_A": [[5.642, 11.693, 0.0], [-11.283, 11.693, 0.0], [0.0, 0.0, 27.897]], "symbols": ["Se", "Se", "Pd", "Pd", "Se", "Se", "Se", "Se", "Pd", "Pd", "Se", "Se", "Se", "Se", "Pd", "Pd", "Se", "Se", "Se", "Se", "Pd", "Pd", "Se", "Se", "Se", "Se", "Pd", "Pd", "Se", "Se", "Se", "Se", "Pd", "Pd", "Se", "Se", "As", "As", "As", "As", "As", "As", "As", "As", "As", "As", "As", "As", "As", "As", "As", "As", "As", "As", "As", "As", "As", "As", "As", "As", "As", "As", "As", "As", "As", "As", "As", "As", "As", "As", "As", "As", "As", "As", "As", "As", "As", "As", "As", "As", "As", "As", "As", "As", "As", "As", "As", "As", "As", "As", "As", "As", "As", "As", "As", "As", "As", "As", "As", "As", "As", "As", "As", "As", "As", "As", "As", "As", "As", "As", "As", "As", "As", "As", "As", "As", "As", "As", "As", "As", "As", "As", "As", "As", "As", "As", "As", "As", "As", "As", "As", "As"], "positions_A": [[-5.752, 6.759, 20.669], [-4.095, 9.699, 20.77], [-3.479, 7.444, 20.081], [-0.615, 10.345, 20.087], [-2.815, 10.983, 19.236], [-1.236, 8.101, 19.421], [-5.634, 12.626, 20.664], [-4.052, 15.551, 20.399], [-3.426, 13.272, 19.801], [-0.614, 16.198, 19.869], [-2.76, 16.873, 18.903], [-1.138, 13.898, 19.187], [-5.668, 18.432, 20.341], [-4.095, 21.294, 20.502], [-3.44, 19.126, 19.603], [-0.626, 22.082, 19.895], [-2.848, 22.768, 19.132], [-1.166, 19.856, 19.062], [-0.025, 0.825, 20.718], [1.634, 3.794, 20.821], [2.168, 1.572, 19.94], [4.982, 4.5, 19.657], [2.666, 5.137, 19.145], [4.386, 2.21, 19.109], [0.017, 6.73, 20.897], [1.626, 9.648, 20.776], [2.149, 7.418, 19.908], [4.97, 10.35, 19.786], [2.714, 11.099, 19.238], [4.276, 8.14, 18.968], [-0.058, 12.6, 20.868], [1.528, 15.533, 20.872], [2.164, 13.305, 20.1], [5.025, 16.193, 20.138], [2.814, 16.889, 19.415], [4.38, 13.986, 19.329], [0.15, -0.022, 16.198], [2.992, 5.863, 16.004], [-0.197, 3.676, 16.111], [2.61, 9.446, 16.131], [-0.525, 7.256, 16.086], [-3.753, 5.11, 16.049], [2.249, 13.174, 16.18], [-0.901, 10.951, 16.225], [-4.088, 8.726, 16.151], [-1.308, 14.658, 16.053], [-4.472, 12.422, 16.169], [-7.582, 10.176, 16.064], [-1.636, 18.217, 15.994], [-4.808, 16.061, 16.056], [-8.009, 13.903, 16.062], [-5.08, 19.701, 16.093], [-2.916, 19.963, 14.736], [-5.763, 14.096, 14.802], [-8.953, 11.91, 14.845], [-6.07, 17.792, 14.758], [-9.301, 15.596, 14.759], [-1.162, 1.685, 14.897], [-6.439, 21.436, 14.88], [1.659, 7.566, 14.748], [-1.518, 5.342, 14.779], [1.302, 11.21, 14.916], [-1.859, 9.015, 14.899], [-5.031, 6.828, 14.763], [0.951, 14.832, 14.796], [-2.239, 12.626, 14.901], [-5.35, 10.46, 14.847], [-2.618, 16.295, 14.706], [-4.349, 21.681, 12.324], [-7.17, 15.834, 12.324], [-10.343, 13.642, 12.324], [-7.522, 19.488, 12.324], [0.588, 5.603, 12.324], [-2.586, 3.41, 12.324], [3.408, 11.45, 12.324], [0.235, 9.257, 12.324], [-2.938, 7.065, 12.324], [-0.118, 12.911, 12.324], [-3.291, 10.719, 12.324], [-6.464, 8.526, 12.324], [-0.47, 16.565, 12.324], [-3.644, 14.373, 12.324], [-6.817, 12.18, 12.324], [-3.996, 18.027, 12.324], [-1.763, 18.27, 11.035], [-4.584, 12.424, 11.035], [-7.757, 10.232, 11.035], [-4.936, 16.078, 11.035], [-8.11, 13.886, 11.035], [-5.642, 23.386, 11.035], [-5.289, 19.732, 11.035], [-8.462, 17.54, 11.035], [-0.353, 3.654, 11.035], [2.468, 9.501, 11.035], [-0.705, 7.308, 11.035], [-3.879, 5.116, 11.035], [2.116, 13.155, 11.035], [-1.058, 10.962, 11.035], [-4.231, 8.77, 11.035], [-1.41, 14.616, 11.035], [-3.056, 19.976, 8.298], [-5.877, 14.129, 8.298], [-9.05, 11.937, 8.298], [-6.229, 17.783, 8.298], [-9.403, 15.591, 8.298], [-1.293, 1.705, 8.298], [-6.582, 21.437, 8.298], [1.528, 7.552, 8.298], [-1.646, 5.359, 8.298], [1.175, 11.206, 8.298], [-1.998, 9.013, 8.298], [-5.171, 6.821, 8.298], [0.823, 14.86, 8.298], [-2.351, 12.668, 8.298], [-5.524, 10.475, 8.298], [-2.703, 16.322, 8.298], [-0.47, 16.565, 7.0], [-3.291, 10.719, 7.0], [-6.464, 8.526, 7.0], [-3.644, 14.373, 7.0], [-6.817, 12.18, 7.0], [-4.349, 21.681, 7.0], [-3.996, 18.027, 7.0], [-7.17, 15.834, 7.0], [-10.343, 13.642, 7.0], [-7.522, 19.488, 7.0], [0.588, 5.603, 7.0], [-2.586, 3.41, 7.0], [3.408, 11.45, 7.0], [0.235, 9.257, 7.0], [-2.938, 7.065, 7.0], [-0.118, 12.911, 7.0]]}, "structure_after_dft": {"cell_A": [[5.642, 11.693, 0.0], [-11.283, 11.693, 0.0], [0.0, 0.0, 27.897]], "symbols": ["Se", "Se", "Pd", "Pd", "Se", "Se", "Se", "Se", "Pd", "Pd", "Se", "Se", "Se", "Se", "Pd", "Pd", "Se", "Se", "Se", "Se", "Pd", "Pd", "Se", "Se", "Se", "Se", "Pd", "Pd", "Se", "Se", "Se", "Se", "Pd", "Pd", "Se", "Se", "As", "As", "As", "As", "As", "As", "As", "As", "As", "As", "As", "As", "As", "As", "As", "As", "As", "As", "As", "As", "As", "As", "As", "As", "As", "As", "As", "As", "As", "As", "As", "As", "As", "As", "As", "As", "As", "As", "As", "As", "As", "As", "As", "As", "As", "As", "As", "As", "As", "As", "As", "As", "As", "As", "As", "As", "As", "As", "As", "As", "As", "As", "As", "As", "As", "As", "As", "As", "As", "As", "As", "As", "As", "As", "As", "As", "As", "As", "As", "As", "As", "As", "As", "As", "As", "As", "As", "As", "As", "As", "As", "As", "As", "As", "As", "As"], "positions_A": [[-5.752, 6.748, 20.398], [-4.105, 9.681, 20.544], [-3.481, 7.443, 19.84], [-0.61, 10.349, 19.859], [-2.808, 11.0, 19.021], [-1.247, 8.117, 19.173], [-5.614, 12.628, 20.473], [-4.068, 15.556, 20.144], [-3.428, 13.28, 19.575], [-0.618, 16.202, 19.597], [-2.757, 16.887, 18.624], [-1.137, 13.896, 18.932], [-5.664, 18.425, 20.034], [-4.115, 21.271, 20.243], [-3.442, 19.131, 19.316], [-0.629, 22.093, 19.691], [-2.848, 22.794, 18.922], [-1.167, 19.896, 18.809], [-0.017, 0.806, 20.509], [1.64, 3.799, 20.608], [2.17, 1.581, 19.748], [4.981, 4.499, 19.362], [2.652, 5.133, 18.868], [4.387, 2.203, 18.889], [0.037, 6.733, 20.64], [1.628, 9.633, 20.522], [2.156, 7.418, 19.632], [4.972, 10.357, 19.525], [2.712, 11.125, 19.002], [4.27, 8.168, 18.67], [-0.06, 12.588, 20.647], [1.5, 15.528, 20.635], [2.156, 13.309, 19.882], [5.034, 16.199, 19.931], [2.826, 16.892, 19.195], [4.376, 13.998, 19.137], [0.189, -0.008, 16.031], [3.029, 5.867, 15.841], [-0.162, 3.683, 15.939], [2.643, 9.459, 15.951], [-0.481, 7.262, 15.91], [-3.717, 5.117, 15.872], [2.289, 13.184, 15.984], [-0.856, 10.968, 16.026], [-4.04, 8.737, 15.988], [-1.265, 14.661, 15.864], [-4.421, 12.442, 15.988], [-7.539, 10.196, 15.899], [-1.582, 18.221, 15.836], [-4.774, 16.067, 15.903], [-7.972, 13.912, 15.887], [-5.034, 19.713, 15.951], [-2.861, 19.972, 14.593], [-5.725, 14.119, 14.635], [-8.903, 11.921, 14.671], [-6.016, 17.809, 14.61], [-9.256, 15.616, 14.588], [-1.112, 1.7, 14.713], [-6.383, 21.444, 14.717], [1.712, 7.574, 14.579], [-1.474, 5.353, 14.606], [1.356, 11.222, 14.715], [-1.806, 9.025, 14.722], [-4.978, 6.848, 14.598], [0.996, 14.85, 14.612], [-2.192, 12.647, 14.698], [-5.296, 10.476, 14.676], [-2.579, 16.317, 14.541], [-4.349, 21.681, 12.319], [-7.17, 15.834, 12.319], [-10.343, 13.642, 12.319], [-7.522, 19.488, 12.319], [0.588, 5.603, 12.319], [-2.586, 3.41, 12.319], [3.408, 11.45, 12.319], [0.235, 9.257, 12.319], [-2.938, 7.065, 12.319], [-0.118, 12.911, 12.319], [-3.291, 10.719, 12.319], [-6.464, 8.526, 12.319], [-0.47, 16.565, 12.319], [-3.644, 14.373, 12.319], [-6.817, 12.18, 12.319], [-3.996, 18.027, 12.319], [-1.763, 18.27, 11.05], [-4.584, 12.424, 11.05], [-7.757, 10.232, 11.05], [-4.936, 16.078, 11.05], [-8.11, 13.886, 11.05], [-5.642, 23.386, 11.05], [-5.289, 19.732, 11.05], [-8.462, 17.54, 11.05], [-0.353, 3.654, 11.05], [2.468, 9.501, 11.05], [-0.705, 7.308, 11.05], [-3.879, 5.116, 11.05], [2.116, 13.155, 11.05], [-1.058, 10.962, 11.05], [-4.231, 8.77, 11.05], [-1.41, 14.616, 11.05], [-3.056, 19.976, 8.736], [-5.877, 14.129, 8.736], [-9.05, 11.937, 8.736], [-6.229, 17.783, 8.736], [-9.403, 15.591, 8.736], [-1.293, 1.705, 8.736], [-6.582, 21.437, 8.736], [1.528, 7.552, 8.736], [-1.646, 5.359, 8.736], [1.175, 11.206, 8.736], [-1.998, 9.013, 8.736], [-5.171, 6.821, 8.736], [0.823, 14.86, 8.736], [-2.351, 12.668, 8.736], [-5.524, 10.475, 8.736], [-2.703, 16.322, 8.736], [-0.47, 16.565, 7.447], [-3.291, 10.719, 7.447], [-6.464, 8.526, 7.447], [-3.644, 14.373, 7.447], [-6.817, 12.18, 7.447], [-4.349, 21.681, 7.447], [-3.996, 18.027, 7.447], [-7.17, 15.834, 7.447], [-10.343, 13.642, 7.447], [-7.522, 19.488, 7.447], [0.588, 5.603, 7.447], [-2.586, 3.41, 7.447], [3.408, 11.45, 7.447], [0.235, 9.257, 7.447], [-2.938, 7.065, 7.447], [-0.118, 12.911, 7.447]]}}, {"contact_thickness": "8 planes", "contact_strains": [0.0357, -0.0241], "area_A2": 197.9, "weight": 0.5, "values": {"electron_barrier_eV": 0.859, "hole_barrier_eV": 1.386, "work_function_of_slab_underside_eV": 4.554, "vacuum_level_change_on_adding_sheet_eV": 0.08, "rigid_work_of_separation_J_per_m2": 0.306, "spacing_between_outer_planes_A": 3.007}, "largest_force_eV_per_A": 0.013, "structure_from_learned_potential": {"cell_A": [[5.642, 11.693, 0.0], [-11.283, 11.693, 0.0], [0.0, 0.0, 31.949]], "symbols": ["Se", "Se", "Pd", "Pd", "Se", "Se", "Se", "Se", "Pd", "Pd", "Se", "Se", "Se", "Se", "Pd", "Pd", "Se", "Se", "Se", "Se", "Pd", "Pd", "Se", "Se", "Se", "Se", "Pd", "Pd", "Se", "Se", "Se", "Se", "Pd", "Pd", "Se", "Se", "As", "As", "As", "As", "As", "As", "As", "As", "As", "As", "As", "As", "As", "As", "As", "As", "As", "As", "As", "As", "As", "As", "As", "As", "As", "As", "As", "As", "As", "As", "As", "As", "As", "As", "As", "As", "As", "As", "As", "As", "As", "As", "As", "As", "As", "As", "As", "As", "As", "As", "As", "As", "As", "As", "As", "As", "As", "As", "As", "As", "As", "As", "As", "As", "As", "As", "As", "As", "As", "As", "As", "As", "As", "As", "As", "As", "As", "As", "As", "As", "As", "As", "As", "As", "As", "As", "As", "As", "As", "As", "As", "As", "As", "As", "As", "As", "As", "As", "As", "As", "As", "As", "As", "As", "As", "As", "As", "As", "As", "As", "As", "As", "As", "As", "As", "As", "As", "As", "As", "As", "As", "As", "As", "As", "As", "As", "As", "As"], "positions_A": [[-3.308, 16.311, 24.74], [-1.653, 19.249, 24.852], [-1.037, 16.996, 24.145], [1.824, 19.898, 24.153], [-0.38, 20.543, 23.321], [1.2, 17.658, 23.469], [-3.197, 22.18, 24.756], [-1.608, 25.112, 24.498], [-0.989, 22.83, 23.899], [1.829, 25.748, 23.948], [-0.319, 26.422, 22.989], [1.298, 23.448, 23.276], [-3.22, 27.99, 24.414], [-1.646, 30.85, 24.569], [-0.991, 28.682, 23.674], [1.818, 31.636, 23.975], [-0.399, 32.325, 23.201], [1.282, 29.41, 23.134], [2.422, 10.376, 24.791], [4.074, 13.348, 24.895], [4.616, 11.126, 24.017], [7.43, 14.055, 23.74], [5.115, 14.682, 23.215], [6.837, 11.765, 23.193], [2.456, 16.284, 24.94], [4.067, 19.193, 24.831], [4.595, 16.966, 23.961], [7.417, 19.901, 23.853], [5.16, 20.652, 23.305], [6.727, 17.69, 23.031], [2.386, 22.148, 24.949], [3.974, 25.085, 24.942], [4.607, 22.855, 24.172], [7.467, 25.743, 24.197], [5.253, 26.44, 23.477], [6.824, 23.531, 23.399], [0.109, 0.016, 20.123], [3.033, 5.813, 20.176], [-0.175, 3.666, 20.071], [2.625, 9.477, 20.276], [-0.558, 7.253, 20.219], [-3.686, 5.057, 20.163], [2.279, 13.174, 20.173], [-0.918, 10.986, 20.248], [-4.069, 8.763, 20.317], [-1.272, 14.605, 20.112], [-4.467, 12.467, 20.12], [-7.635, 10.241, 20.25], [-1.612, 18.226, 20.251], [-4.798, 16.027, 20.079], [-7.973, 13.872, 20.125], [-5.111, 19.683, 20.146], [-2.87, 19.962, 18.941], [-5.779, 14.108, 18.78], [-8.925, 11.905, 18.87], [-6.08, 17.771, 18.822], [-9.237, 15.602, 18.83], [-1.185, 1.708, 18.82], [-6.48, 21.407, 18.914], [1.674, 7.548, 18.965], [-1.506, 5.376, 18.826], [1.315, 11.18, 18.967], [-1.868, 9.014, 19.002], [-5.025, 6.824, 18.995], [0.962, 14.844, 18.842], [-2.214, 12.64, 18.854], [-5.403, 10.431, 18.98], [-2.554, 16.337, 18.849], [-4.349, 21.681, 16.372], [-7.17, 15.834, 16.372], [-10.343, 13.642, 16.372], [-7.522, 19.488, 16.372], [0.588, 5.603, 16.372], [-2.586, 3.41, 16.372], [3.408, 11.45, 16.372], [0.235, 9.257, 16.372], [-2.938, 7.065, 16.372], [-0.118, 12.911, 16.372], [-3.291, 10.719, 16.372], [-6.464, 8.526, 16.372], [-0.47, 16.565, 16.372], [-3.644, 14.373, 16.372], [-6.817, 12.18, 16.372], [-3.996, 18.027, 16.372], [-1.763, 18.27, 15.082], [-4.584, 12.424, 15.082], [-7.757, 10.232, 15.082], [-4.936, 16.078, 15.082], [-8.11, 13.886, 15.082], [-5.642, 23.386, 15.082], [-5.289, 19.732, 15.082], [-8.462, 17.54, 15.082], [-0.353, 3.654, 15.082], [2.468, 9.501, 15.082], [-0.705, 7.308, 15.082], [-3.879, 5.116, 15.082], [2.116, 13.155, 15.082], [-1.058, 10.962, 15.082], [-4.231, 8.77, 15.082], [-1.41, 14.616, 15.082], [-3.056, 19.976, 12.371], [-5.877, 14.129, 12.371], [-9.05, 11.937, 12.371], [-6.229, 17.783, 12.371], [-9.403, 15.591, 12.371], [-1.293, 1.705, 12.371], [-6.582, 21.437, 12.371], [1.528, 7.552, 12.371], [-1.646, 5.359, 12.371], [1.175, 11.206, 12.371], [-1.998, 9.013, 12.371], [-5.171, 6.821, 12.371], [0.823, 14.86, 12.371], [-2.351, 12.668, 12.371], [-5.524, 10.475, 12.371], [-2.703, 16.322, 12.371], [-0.47, 16.565, 11.079], [-3.291, 10.719, 11.079], [-6.464, 8.526, 11.079], [-3.644, 14.373, 11.079], [-6.817, 12.18, 11.079], [-4.349, 21.681, 11.079], [-3.996, 18.027, 11.079], [-7.17, 15.834, 11.079], [-10.343, 13.642, 11.079], [-7.522, 19.488, 11.079], [0.588, 5.603, 11.079], [-2.586, 3.41, 11.079], [3.408, 11.45, 11.079], [0.235, 9.257, 11.079], [-2.938, 7.065, 11.079], [-0.118, 12.911, 11.079], [-1.763, 18.27, 8.298], [-4.584, 12.424, 8.298], [-7.757, 10.232, 8.298], [-4.936, 16.078, 8.298], [-8.11, 13.886, 8.298], [-5.642, 23.386, 8.298], [-5.289, 19.732, 8.298], [-8.462, 17.54, 8.298], [-0.353, 3.654, 8.298], [2.468, 9.501, 8.298], [-0.705, 7.308, 8.298], [-3.879, 5.116, 8.298], [2.116, 13.155, 8.298], [-1.058, 10.962, 8.298], [-4.231, 8.77, 8.298], [-1.41, 14.616, 8.298], [0.823, 14.86, 7.0], [-1.998, 9.013, 7.0], [-5.171, 6.821, 7.0], [-2.351, 12.668, 7.0], [-5.524, 10.475, 7.0], [-3.056, 19.976, 7.0], [-2.703, 16.322, 7.0], [-5.877, 14.129, 7.0], [-9.05, 11.937, 7.0], [-6.229, 17.783, 7.0], [-9.403, 15.591, 7.0], [-1.293, 1.705, 7.0], [-6.582, 21.437, 7.0], [1.528, 7.552, 7.0], [-1.646, 5.359, 7.0], [1.175, 11.206, 7.0]]}, "structure_after_dft": {"cell_A": [[5.642, 11.693, 0.0], [-11.283, 11.693, 0.0], [0.0, 0.0, 31.949]], "symbols": ["Se", "Se", "Pd", "Pd", "Se", "Se", "Se", "Se", "Pd", "Pd", "Se", "Se", "Se", "Se", "Pd", "Pd", "Se", "Se", "Se", "Se", "Pd", "Pd", "Se", "Se", "Se", "Se", "Pd", "Pd", "Se", "Se", "Se", "Se", "Pd", "Pd", "Se", "Se", "As", "As", "As", "As", "As", "As", "As", "As", "As", "As", "As", "As", "As", "As", "As", "As", "As", "As", "As", "As", "As", "As", "As", "As", "As", "As", "As", "As", "As", "As", "As", "As", "As", "As", "As", "As", "As", "As", "As", "As", "As", "As", "As", "As", "As", "As", "As", "As", "As", "As", "As", "As", "As", "As", "As", "As", "As", "As", "As", "As", "As", "As", "As", "As", "As", "As", "As", "As", "As", "As", "As", "As", "As", "As", "As", "As", "As", "As", "As", "As", "As", "As", "As", "As", "As", "As", "As", "As", "As", "As", "As", "As", "As", "As", "As", "As", "As", "As", "As", "As", "As", "As", "As", "As", "As", "As", "As", "As", "As", "As", "As", "As", "As", "As", "As", "As", "As", "As", "As", "As", "As", "As", "As", "As", "As", "As", "As", "As"], "positions_A": [[-3.311, 16.302, 24.274], [-1.665, 19.231, 24.427], [-1.038, 16.995, 23.721], [1.834, 19.9, 23.749], [-0.364, 20.554, 22.913], [1.197, 17.67, 23.055], [-3.173, 22.174, 24.362], [-1.623, 25.109, 24.041], [-0.985, 22.832, 23.473], [1.826, 25.752, 23.483], [-0.314, 26.431, 22.508], [1.305, 23.444, 22.83], [-3.216, 27.982, 23.916], [-1.671, 30.825, 24.1], [-0.996, 28.682, 23.183], [1.815, 31.644, 23.564], [-0.4, 32.352, 22.789], [1.28, 29.446, 22.676], [2.424, 10.354, 24.377], [4.079, 13.348, 24.494], [4.612, 11.133, 23.627], [7.427, 14.052, 23.258], [5.098, 14.68, 22.754], [6.834, 11.759, 22.782], [2.481, 16.283, 24.519], [4.076, 19.182, 24.402], [4.6, 16.967, 23.51], [7.414, 19.907, 23.386], [5.149, 20.674, 22.876], [6.714, 17.713, 22.541], [2.387, 22.136, 24.542], [3.944, 25.079, 24.52], [4.598, 22.859, 23.765], [7.475, 25.749, 23.81], [5.268, 26.444, 23.078], [6.816, 23.55, 23.013], [0.135, 0.024, 19.762], [3.074, 5.829, 19.833], [-0.143, 3.674, 19.724], [2.656, 9.495, 19.908], [-0.531, 7.274, 19.831], [-3.654, 5.07, 19.802], [2.308, 13.183, 19.82], [-0.888, 10.994, 19.857], [-4.03, 8.778, 19.907], [-1.249, 14.614, 19.758], [-4.439, 12.469, 19.744], [-7.599, 10.251, 19.868], [-1.571, 18.241, 19.875], [-4.755, 16.029, 19.724], [-7.949, 13.874, 19.784], [-5.076, 19.697, 19.78], [-2.831, 19.975, 18.562], [-5.754, 14.126, 18.426], [-8.901, 11.927, 18.513], [-6.036, 17.777, 18.478], [-9.19, 15.618, 18.492], [-1.147, 1.732, 18.47], [-6.439, 21.42, 18.546], [1.724, 7.56, 18.598], [-1.463, 5.382, 18.469], [1.355, 11.203, 18.592], [-1.822, 9.031, 18.592], [-4.979, 6.832, 18.61], [0.994, 14.856, 18.494], [-2.181, 12.661, 18.489], [-5.368, 10.454, 18.58], [-2.509, 16.35, 18.487], [-4.349, 21.681, 16.219], [-7.17, 15.834, 16.219], [-10.343, 13.642, 16.219], [-7.522, 19.488, 16.219], [0.588, 5.603, 16.219], [-2.586, 3.41, 16.219], [3.408, 11.45, 16.219], [0.235, 9.257, 16.219], [-2.938, 7.065, 16.219], [-0.118, 12.911, 16.219], [-3.291, 10.719, 16.219], [-6.464, 8.526, 16.219], [-0.47, 16.565, 16.219], [-3.644, 14.373, 16.219], [-6.817, 12.18, 16.219], [-3.996, 18.027, 16.219], [-1.763, 18.27, 14.952], [-4.584, 12.424, 14.952], [-7.757, 10.232, 14.952], [-4.936, 16.078, 14.952], [-8.11, 13.886, 14.952], [-5.642, 23.386, 14.952], [-5.289, 19.732, 14.952], [-8.462, 17.54, 14.952], [-0.353, 3.654, 14.952], [2.468, 9.501, 14.952], [-0.705, 7.308, 14.952], [-3.879, 5.116, 14.952], [2.116, 13.155, 14.952], [-1.058, 10.962, 14.952], [-4.231, 8.77, 14.952], [-1.41, 14.616, 14.952], [-3.056, 19.976, 12.622], [-5.877, 14.129, 12.622], [-9.05, 11.937, 12.622], [-6.229, 17.783, 12.622], [-9.403, 15.591, 12.622], [-1.293, 1.705, 12.622], [-6.582, 21.437, 12.622], [1.528, 7.552, 12.622], [-1.646, 5.359, 12.622], [1.175, 11.206, 12.622], [-1.998, 9.013, 12.622], [-5.171, 6.821, 12.622], [0.823, 14.86, 12.622], [-2.351, 12.668, 12.622], [-5.524, 10.475, 12.622], [-2.703, 16.322, 12.622], [-0.47, 16.565, 11.355], [-3.291, 10.719, 11.355], [-6.464, 8.526, 11.355], [-3.644, 14.373, 11.355], [-6.817, 12.18, 11.355], [-4.349, 21.681, 11.355], [-3.996, 18.027, 11.355], [-7.17, 15.834, 11.355], [-10.343, 13.642, 11.355], [-7.522, 19.488, 11.355], [0.588, 5.603, 11.355], [-2.586, 3.41, 11.355], [3.408, 11.45, 11.355], [0.235, 9.257, 11.355], [-2.938, 7.065, 11.355], [-0.118, 12.911, 11.355], [-1.763, 18.27, 9.027], [-4.584, 12.424, 9.027], [-7.757, 10.232, 9.027], [-4.936, 16.078, 9.027], [-8.11, 13.886, 9.027], [-5.642, 23.386, 9.027], [-5.289, 19.732, 9.027], [-8.462, 17.54, 9.027], [-0.353, 3.654, 9.027], [2.468, 9.501, 9.027], [-0.705, 7.308, 9.027], [-3.879, 5.116, 9.027], [2.116, 13.155, 9.027], [-1.058, 10.962, 9.027], [-4.231, 8.77, 9.027], [-1.41, 14.616, 9.027], [0.823, 14.86, 7.739], [-1.998, 9.013, 7.739], [-5.171, 6.821, 7.739], [-2.351, 12.668, 7.739], [-5.524, 10.475, 7.739], [-3.056, 19.976, 7.739], [-2.703, 16.322, 7.739], [-5.877, 14.129, 7.739], [-9.05, 11.937, 7.739], [-6.229, 17.783, 7.739], [-9.403, 15.591, 7.739], [-1.293, 1.705, 7.739], [-6.582, 21.437, 7.739], [1.528, 7.552, 7.739], [-1.646, 5.359, 7.739], [1.175, 11.206, 7.739]]}}], "notes_on_the_results": {"notes": ["in the first cell, the atoms of the sheet's lowest plane lie from 2.69 to 3.27 Å over the contact's top plane, and the barriers are means over places that differ by up to 0.03 eV", "in the second cell, the atoms of the sheet's lowest plane lie from 2.70 to 3.27 Å over the contact's top plane, and the barriers are means over places that differ by up to 0.03 eV"]}, "run_times": ["starting structure from the learned potential PET-MAD, 2 runs (132 to 164 atoms): 71 to 100 s each on 16 vCPUs (AMD EPYC).", "r²SCAN+rVV10 relaxation in our DFT code, 2 runs (132 to 164 atoms): 1,167 to 3,800 s each on 60 vCPUs (AMD EPYC).", "r²SCAN+rVV10 single point in our DFT code, 2 runs (132 to 164 atoms): 239 to 387 s each on 60 vCPUs (AMD EPYC, Intel Xeon).", "r²SCAN+rVV10 single points on the whole and its two parts in our DFT code, 2 runs (132 to 164 atoms): 256 to 459 s each on 60 vCPUs (AMD EPYC)."]}